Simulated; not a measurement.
{"formula": "BaMn2AsN2", "space_group": "P-1", "property": "magnetic moments under pressure", "method": {"name": "r²SCAN, from cells of slightly less and more volume with the shape and atoms relaxed, at 0 K", "program": "dft", "known_error": "In our tests of r²SCAN on three strongly magnetic metals, the net moment's fall with pressure was within 12% of the measured one in two of them, but three times too small in YFe₂, and in 29 crystals whose d ln m/d ln V was 1 or more, another meta-GGA found no magnetic order in half, and typically differed by a factor of two in the rest."}, "notes": ["r²SCAN can give V, Cr or Mn moments that are too large, or that the real metal lacks, and may then make it far too soft. In one test, on ten metals in which a third or more of the atoms were of those elements and had at least 1 μB, three bulk moduli were 24 to 43% below the measured ones, and the rest within 18%.", "The remaining notes are on the crystal's structure and ground state.", "A non-collinear magnetic order, of which none was calculated, may be lower.", "r²SCAN can give a metal moments that are too large, or that the real one lacks, and can choose the wrong order."], "caution": "The crystal's structure or ground state is in some doubt; see the notes after the results.", "values": {"log_moment_slope_with_log_volume": 0.67, "hydrostatic_bulk_modulus_GPa": 28.8}, "structure": {"cell": {"a": 5.216, "b": 6.658, "c": 7.314, "alpha": 108.97, "beta": 94.97, "gamma": 98.5}, "sites": [["Ba", "2i", 0.2477, 0.3077, 0.1604], ["Mn", "2i", 0.0655, 0.1369, 0.6766], ["Mn", "2i", 0.4336, 0.8686, 0.3103], ["As", "2i", 0.2318, 0.7971, 0.575], ["N", "2i", 0.1618, 0.8904, 0.1594], ["N", "2i", 0.3607, 0.3142, 0.7829]], "relaxed_in": "r²SCAN", "starting_structure": "a calculated one from the Alexandria database"}, "ground_state": {"method": "r²SCAN", "program": "dft", "energy_above_hull_meV_per_atom": 187, "magnetic_order": "antiferromagnetic"}, "notes_on_the_results": {"notes": ["With 2% less and more volume (steps of 0.02 in ln V), and the shape and atoms relaxed, in the same magnetic order, the pressure changes by +0.60 and −0.55 GPa, which is a bulk modulus of 28.8 GPa. Each 1% of volume changes a by 0.22%, b by 0.66% and c by 0.28%, and the angles too.", "The integral of the spin density's size, which is 0.89 μB per atom, changes by −1.32% when squeezed and by +1.37% when stretched, so d ln m/d ln V is 0.67.", "The remaining notes are on the crystal's structure and ground state.", "The crystal's relaxation began in space group P2_1/m with 12 atoms in the primitive cell, and didn't keep that symmetry.", "The ground state's bands, in r²SCAN, touch or overlap only slightly, and that functional can close a real gap."]}, "run_times": {"this_property": ["r²SCAN relaxation in a fixed cell, 11 runs (24 atoms, 210 k-points, spin-polarised): from 89 s (2 steps) to 4.1 min (6 steps) on 16 vCPUs (AMD EPYC), summing to 30 min."]}}